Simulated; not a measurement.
{"formula": "ZrFe2", "space_group": "Fd-3m", "property": "a calculation that gave no result", "of": "relaxed structure and ground state", "method": {"name": "OFR2", "program": "VASP 6.6.1", "in_general": "The crystal is relaxed with density functional theory in VASP, a plane-wave PAW code, using OFR2, a meta-GGA functional that takes the density's Laplacian in place of the orbitals' kinetic energy, with spin. DFT starts from a learned potential's guess (PET-MAD or PET-OMat) where that lies near the starting structure, and from the starting structure too where the guess goes far. A few collinear magnetic orders are tried wherever a moment survives, and the relaxation keeps the starting symmetry unless such an order lowers it. All this is at 0 K, for perfectly ordered crystals, without zero-point energy, spin–orbit coupling, a Hubbard U or long-range dispersion forces. VASP gives the energies, forces and stresses, and our own optimiser moves the atoms and the cell, with the stress corrected for the finite cutoff. In our tests 14 of 17 magnets with up to four atoms gave a result, for 4 to 38 core-hours each, and most larger ones hadn't after three hours on 16 CPUs. Its stress missed its energy's slope by enough to move the volumes of elemental H, Mn and Fe by 4 to 5%, and its forces on Zr were noisy by up to 0.08 eV/Å. Two elements that it doesn't take here converged in it to energies that seem too low by over 0.1 eV per atom, and a compound could do the same."}, "notes": ["Its times may leave out other runs that it had begun."], "structure": {"relaxed_in": null, "starting_structure": "a measured one from the Crystallography Open Database", "before_relaxation": {"space_group": "Fd-3m", "origin_choice": 2, "cell": {"a": 7.087}, "sites": [["Zr", "8a", 0.125, 0.125, 0.125], ["Fe", "16d", 0.5, 0.5, 0.5]]}}, "notes_on_the_results": {"notes": ["The electrons did not reach self-consistency."]}, "run_times": {"this_calculation": ["VASP, OFR2 single point (6 atoms, 4×4×4 k-mesh, spin-polarised, light settings): 51 min on 4 vCPUs (AMD EPYC).", "The learned potential PET-OMat, finite-difference Hessian to precondition DFT's relaxation (6 atoms): 8 s on 4 vCPUs (AMD EPYC).", "VASP, OFR2 relaxation, with its SCF unconverged, 2 runs (6 atoms, 6×6×6 k-mesh, spin-polarised): 21 to 43 min each on 16 vCPUs.", "VASP, check of an input that wasn't run, unfinished: 1 s on 16 vCPUs (AMD EPYC).", "Together these used 20 vCPU-hours."]}}